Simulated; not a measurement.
{"formula": "MgZn2S3", "space_group": "Cmc2_1", "property": "spin–orbit splittings at the band edges", "method": {"name": "r²SCAN with spin–orbit coupling", "program": "dft", "known_error": "In our tests on 11 semiconductors with no atom heavier than tellurium, r²SCAN's split-off energies were typically 5% under the measured ones (in Carrier and Wei, arXiv:cond-mat/0403409), while its gaps are usually too narrow, and its spin splittings have had only one test against measurement (Sakano et al., arXiv:1205.3005)."}, "notes": ["The bands, and so the gap, were made self-consistent with spin–orbit coupling, with no atom moved.", "The remaining notes are on the crystal's structure and ground state.", "The gap in r²SCAN is typically 20 to 30% too narrow, by our tests."], "values": {"r²SCAN_gap_without_the_coupling_eV": 3.25, "r²SCAN_gap_with_the_coupling_eV": 3.23, "valence_top_at": "Γ", "conduction_bottom_at": "Γ", "valence_split_off_energy_eV": 0.062, "valence_spin_splitting_meV": 0, "valence_spin_splitting_coefficient_α_eV_Å": "under 0.05", "conduction_spin_splitting_meV": 0, "conduction_spin_splitting_coefficient_α_eV_Å": "under 0.05"}, "structure": {"cell": {"a": 11.644, "b": 6.723, "c": 6.317}, "sites": [["Mg", "4a", 0, 0.1704, 0], ["Zn", "8b", 0.1686, 0.3349, 0.4986], ["S", "4a", 0, 0.1779, 0.6125], ["S", "8b", 0.1726, 0.3394, 0.1278]], "relaxed_in": "r²SCAN", "starting_structure": "a calculated one from the Alexandria database"}, "ground_state": {"method": "r²SCAN", "program": "dft", "energy_above_hull_meV_per_atom": 17, "magnetic_order": "none"}, "notes_on_the_results": {"notes": ["Without the coupling, the valence edge at Γ has three levels within 22 meV. With it, the second pair of levels there lies 12 meV lower than the first, and the third 70 meV lower. That fits one threefold level which the crystal field has split, with a split-off energy of 62 meV, though the levels' orbitals weren't examined.", "Without the coupling, the conduction edge isn't a threefold level that lies clear of the other bands, so it gets no split-off energy.", "Spins at the valence edge: the band's two branches lie within 1 meV of each other. Near Γ they have no splitting that is linear in k, or one with a coefficient under 0.05 eV Å.", "Spins at the conduction edge: the band's two branches lie within 1 meV of each other. Near Γ they have no splitting that is linear in k, or one with a coefficient under 0.05 eV Å."]}, "run_times": {"this_property": ["r²SCAN+SOC single point with band energies (12 atoms, 36 k-points, with a search for the band edges over many further k-points): 31 s on 16 vCPUs (AMD EPYC)."]}}